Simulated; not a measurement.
{"formula": "Sr2CrN3", "space_group": "P-1", "property": "point defect", "of": {"defect": "N vacancy", "site": ["N", "2i", 0.4003, 0.8377, 0.909]}, "method": {"name": "HSE06 supercell at one k-point, with the atoms held where r²SCAN left them after a search in PBEsol, and corrected for its size", "program": "VASP 6.6.1, with our DFT code for the band gap and the permittivities, and pydefect 0.10.1 for the correction", "known_error": "Seven anion vacancies' levels were 0.5 eV from measured ones on average."}, "notes": ["Charges from +3 to −1 were calculated, in a supercell of 60 atoms whose images lie 9.5 Å apart. There, at one mean-value k-point, away from Γ, VASP relaxed nine defect structures with PBEsol, and then, with r²SCAN, the best at each charge that the defect held. A relaxation stops, often at its first step in the second functional, once it is predicted to gain under 4 meV more in the first or 8 meV in the second, and that gain is counted. One that runs out of steps may have up to 50 meV left. The size correction (after Kumagai and Oba) uses a static permittivity of 14.7 to 16.5 by axis. Of three sites it is on the one that is lowest at a charge of +1, by 0.20 and 0.26 eV in PBEsol. Its other charges were started only there, and on another site its levels may differ."], "caution": "Some of these results are doubtful; see the notes after them.", "structure": {"cell": {"a": 5.716, "b": 5.952, "c": 6.644, "alpha": 72.94, "beta": 67.99, "gamma": 64.38}, "sites": [["Sr", "2i", 0.0839, 0.1851, 0.1699], ["Sr", "2i", 0.3416, 0.557, 0.3032], ["Cr", "2i", 0.3617, 0.0575, 0.6819], ["N", "2i", 0.1327, 0.3542, 0.7372], ["N", "2i", 0.3089, 0.9163, 0.4923], ["N", "2i", 0.4003, 0.8377, 0.909]], "relaxed_in": "r²SCAN", "starting_structure": "a measured one from the Crystallography Open Database"}, "values": {"host_band_gap_eV": 1.95, "stable_charges": null, "transition_levels": [{"charges": "+1/0", "above_valence_band_eV": null, "below_conduction_band_eV": null}]}, "ground_state": {"method": "r²SCAN", "program": "our DFT code", "energy_above_hull_meV_per_atom": 0, "magnetic_order": "none"}, "notes_on_the_results": {"notes": ["VASP then ran HSE06 on three of the defect's structures and on the perfect cell, with the atoms held. Those are the states that were stable in r²SCAN or might become so, and the hybrid hasn't tested any other charge. The valence-band top is the perfect cell's highest level, moved by r²SCAN's step from its k-point to the true top, and the gap of 2.0 eV is HSE06's by our DFT code.", "As the Fermi level rises through the gap, the defect's charge seems to go from +1 to 0. (+1/0) isn't settled, and came out 0.94 eV above the valence-band top and 1.01 eV below the conduction-band bottom. No negative state was found to be stable in the gap.", "Counting from the valence-band top, the study from r²SCAN's energies, in the same gap, has (+1/0) at 1.26 eV.", "At a charge of +1, its nearest Cr (at first 1.70 Å away) moves about 0.15 Å outwards. At a charge of 0, with one unpaired electron, its nearest Cr (at first 1.70 Å away) moves about 0.15 Å outwards.", "At a charge of 0, HSE06 leaves a force of 0.8 eV/Å, net of any in the perfect cell, on an atom, so that state might gain up to some tenths of an eV by relaxing.", "At a charge of 0 the host's own atoms have taken moments in the hybrid, which the runs without spin lack. That can make it far too stable, so these levels and energies can't be trusted.", "The remaining notes are on the crystal's structure and ground state.", "At its size, the gap in r²SCAN is typically 20 to 40% too narrow, by our tests, and can be under half the real one."]}, "run_times": {"this_property": ["Our DFT code, r²SCAN single point (12 atoms, 48 k-points): 9 s on 4 vCPUs (AMD EPYC).", "Our DFT code, HSE06 single point with band energies (12 atoms, 100 k-points, bands at 6 k-points): 2.6 min on 16 vCPUs (AMD EPYC).", "Our DFT code, r²SCAN single point with band energies (12 atoms, 100 k-points, bands at 4 k-points): 16 s on 4 vCPUs (AMD EPYC).", "Our DFT code, r²SCAN DFPT Γ-point phonons, permittivity and Born charges with their ground state (12 atoms, 120 k-points, further k-points of its own for the field's response): 59 s on 16 vCPUs (AMD EPYC).", "pydefect, finite-size charge corrections, 19 runs: 2 to 7 s each on 4 vCPUs, summing to 49 s.", "Its runs, timed or not, include those on the perfect crystal, and the semilocal search for the defect's structures."]}}